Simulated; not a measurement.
{"formula": "PdCu3Al2", "space_group": "C2/m", "property": "relaxed structure and formation energy", "method": {"name": "r²SCAN", "program": "dft", "known_error": "On alloys and other crystals with few anions or none in our tests, it missed measured formation enthalpies by 0.05 eV per atom and volumes by 1.5% on average. Its competing phases and elements may have used any of our builds. Put on one zero, their energies agreed within 0.13 meV per atom in nine of ten, but about one magnetic run in fifty ended in another state."}, "notes": ["A learned potential took the relaxation's first steps, and DFT finished it. No distortion of lower symmetry was looked for, except any that an order of spins or orbitals brings, so the crystal may be unstable against one.", "The hull is built from a list of measured and predicted phases of these elements, in the same method. Most of those were relaxed by a learned potential and then loosely by DFT, which in a few left the potential's cell as it was.", "In our tests the cohesive energies of 22 transition metals missed by 0.4 eV per atom on average, and a compound carries its elements' errors in proportion.", "The states at the Fermi level are averaged over about 0.1 eV.", "A label such as Cu1 counts that element's sites, in the structure's order.", "The formation energy is relative to fcc Pd (ferromagnetic in r²SCAN, unlike the real metal; the moments lower that metal by about 10 meV per Pd atom), fcc Cu and fcc Al.", "Our list of phases has no other structure of this formula, so none was compared."], "structure": {"cell": {"a": 11.666, "b": 3.737, "c": 8.074, "beta": 117.5}, "sites": [["Pd", "4i", 0.133, 0, 0.1134], ["Cu", "4i", 0.044, 0, 0.3819], ["Cu", "4i", 0.2857, 0, 0.6102], ["Cu", "4i", 0.3815, 0, 0.3842], ["Al", "4i", 0.2031, 0, 0.8497], ["Al", "4i", 0.4774, 0, 0.1505]], "relaxed_in": "r²SCAN", "before_relaxation": {"source": "a calculated one from the Alexandria database", "space_group": "C2/m", "cell": {"a": 11.759, "b": 3.744, "c": 8.223, "beta": 116.82}, "sites": [["Pd", "4i", 0.1324, 0, 0.1104], ["Cu", "4i", 0.0439, 0, 0.3811], ["Cu", "4i", 0.2858, 0, 0.6117], ["Cu", "4i", 0.3806, 0, 0.382], ["Al", "4i", 0.2027, 0, 0.8501], ["Al", "4i", 0.4788, 0, 0.1509]]}}, "values": {"formation_energy_eV_per_atom": -0.334, "energy_above_hull_meV_per_atom": 108, "cohesive_energy_eV_per_atom": 4.16, "band_gap_eV": 0.0, "states_at_fermi_level_per_eV_per_atom": 0.3, "unenhanced_sommerfeld_coefficient_mJ_per_K2_per_mol_of_atoms": 0.71, "density_g_per_cm3": 7.47, "volume_Å3_per_atom": 13.01, "magnetic_order": "none", "dimensions_of_bonding": 3, "is_polar": false, "nearest_neighbours_Å": {"Cu–Cu": 2.45, "Cu–Al": 2.5, "Pd–Al": 2.59}, "neighbours": {"Pd": "7 Al at 2.59 to 2.72 Å, 4 Cu (1 at 2.71, 2 at 2.72 and 1 at 2.80 Å) and 1 Pd at 2.78 Å [cuboctahedron]", "Cu1": "3 Al (2 at 2.50 and 1 at 2.61 Å), 8 Cu at 2.51 to 2.71 Å and 1 Pd at 2.80 Å [cuboctahedron]", "Cu2": "8 Cu at 2.45 to 2.72 Å, 2 Al at 2.53 and 2.54 Å and 2 Pd at 2.72 Å [cuboctahedron]", "Cu3": "8 Cu at 2.51 to 2.72 Å, 3 Al (2 at 2.51 and 1 at 2.60 Å) and 1 Pd at 2.71 Å [cuboctahedron]", "Al1": "4 Cu (2 at 2.51, 1 at 2.53 and 1 at 2.61 Å), 3 Pd (2 at 2.59 and 1 at 2.61 Å) and 5 Al (2 at 2.81, 2 at 2.85 and 1 at 2.99 Å)", "Al2": "4 Cu (2 at 2.50, 1 at 2.54 and 1 at 2.60 Å), 4 Pd (2 at 2.68 and 2 at 2.72 Å) and 4 Al (1 at 2.71, 2 at 2.81 and 1 at 2.99 Å)"}, "lowest_mixture_of_other_formulas": [{"formula": "Cu3Al", "space_group": "Pmmn", "share_of_atoms": 0.667, "formation_energy_eV_per_atom": -0.199, "structure_is_from": "the Materials Project"}, {"formula": "PdAl", "space_group": "P2_13", "share_of_atoms": 0.333, "formation_energy_eV_per_atom": -0.926, "structure_is_from": "the Materials Project"}], "energy_above_that_mixture_meV_per_atom": 108}, "notes_on_the_results": {"notes": ["No lower state came from starting with parallel or opposed spins."]}, "run_times": {"relaxation_and_ground_state": ["The learned potential PET-MAD, first guess at the structure, which DFT may not use (12 atoms): 17 s on 4 vCPUs (AMD EPYC).", "r²SCAN single point, 4 runs (12 atoms): from 19 s to 32 s (both of those: 240 k-points, light settings) on 4 vCPUs (Intel Xeon), summing to 97 s.", "r²SCAN single point, 9 runs: from 10 s (12 atoms, 216 k-points, spin-polarised, light settings) to 59 s (24 atoms, 120 k-points, spin-polarised, light settings) on 16 vCPUs, summing to 3.8 min.", "r²SCAN relaxation, 2 runs (12 atoms): 19 s (240 k-points, 8 steps) and 59 s (675 k-points, 7 steps) on 16 vCPUs (Intel Xeon).", "r²SCAN single point with band energies (12 atoms, 288 k-points, bands at 420 k-points): 30 s on 16 vCPUs (Intel Xeon).", "Together these used 98 vCPU-minutes."]}}